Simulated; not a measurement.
{"formula": "CuZnSb2", "space_group": "Amm2", "property": "plasma frequency and Fermi velocity", "method": {"name": "r²SCAN", "program": "The DFT code and BoltzTraP2 26.3.1", "known_error": "In our tests on 28 metals, its plasma frequencies missed the measured ones by 13% in the median and were mostly too high, most of all in the magnets Fe and FeSn, at 1.7 and 2.6 times the measured."}, "notes": ["BoltzTraP2 interpolated the bands from 930 irreducible k-points. The sums over the Fermi surface are at 300 K, without spin–orbit coupling. The plasma frequency is Drude's, unscreened. All electrons are taken to have one mean free path λ, which isn't calculated. Correlations that make electrons heavier are left out."], "values": {"plasma_frequency_eV": 6.91, "rms_fermi_velocity_1e5_m_per_s": 12.0, "resistivity_times_mean_free_path_1e-16_ohm_m2": 13.0, "lowest_plasma_frequency_eV": 2.12, "highest_plasma_frequency_eV": 9.32, "resistivity_times_mean_free_path_along_best_axis_1e-16_ohm_m2": 7.62, "resistivity_times_mean_free_path_along_worst_axis_1e-16_ohm_m2": 87.8}, "structure": {"cell": {"a": 4.473, "b": 5.117, "c": 7.776}, "sites": [["Cu", "2a", 0, 0, 0], ["Zn", "2b", 0.5, 0, 0.1573], ["Sb", "2a", 0, 0, 0.3568], ["Sb", "2b", 0.5, 0, 0.8122]], "relaxed_in": "r²SCAN", "starting_structure": "a calculated one from the Alexandria database"}, "ground_state": {"method": "r²SCAN", "program": "dft", "energy_above_hull_meV_per_atom": 129, "magnetic_order": "none"}, "notes_on_the_results": {"notes": ["The plasma frequency is 9.32 eV along b, 7.21 along a and 2.12 along c, with a root mean square of 6.91. On their own k-mesh, these sums have 0.28 states per eV and atom at the Fermi level.", "The resistivity times λ is 7.62 × 10⁻¹⁶ Ω m² along b, 11.3 along a and 87.8 along c, with a harmonic mean of 13.0."]}, "run_times": {"this_property": ["r²SCAN single point with band energies, 4 runs (4 atoms, 504 k-points): from 27 s (bands at 155 k-points) to 53 s (bands at 320 k-points) on 4 vCPUs (Intel Xeon), summing to 2.6 min.", "r²SCAN single point with band energies (4 atoms, 504 k-points, bands at 930 k-points): 15 s on 16 vCPUs (Intel Xeon).", "BoltzTraP2, band interpolation and Boltzmann transport, 3 runs (4 atoms, 3 bands): from 6 s (345 irreducible k-points) to 9 s (930 irreducible k-points) on 4 vCPUs (AMD EPYC), summing to 22 s.", "Together these used 16 vCPU-minutes."]}}